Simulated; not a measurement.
{"formula": "Cu3ZnGe", "space_group": "R-3m", "property": "optical response and colour of a metal", "method": {"name": "r²SCAN", "program": "dft", "known_error": "In our tests on 21 metals, its reflectance near 633 nm missed the measured one by 4 percentage points in the median, but by 19 to 28 in copper, TiN and AuAl₂, and in an earlier test by 38 in VN."}, "notes": ["The spectrum is that of independent particles, without local fields or spin–orbit coupling. The free electrons' damping isn't calculated, but taken as 0.1 eV. The transitions between bands are smeared by 0.1 eV, and their lifetimes, which would smooth peaks and dips, are left out.", "A reflectance is a flat surface's at normal incidence, and the colour is that of its mirror reflection in daylight. They and ε are means over polarisations. The film is free-standing and has that mean ε, and the sunlight is AM1.5G. The sphere is far smaller than the wavelength, and a value for a range is a mean over photon energy.", "r²SCAN puts the filled d bands of Cu too high, so any transitions from them begin too low, in a true metal by some tenths of an eV.", "The lowest plasmon is taken as the first energy at which ε₁ rises through zero with an ε₂ under 2, or under 5 if that zero is sharp. The strongest peak of energy loss can lie far higher. Over 8 eV ε₁ often grazes zero, so the plasmon can be many eV wide, and another zero could have counted. Its energy hasn't been tested against measurement."], "structure": {"cell": {"a": 5.106, "c": 18.461}, "sites": [["Cu", "18h", 0.1644, 0.8356, 0.4414], ["Zn", "6c", 0, 0, 0.1142], ["Ge", "6c", 0, 0, 0.3314]], "relaxed_in": "r²SCAN", "starting_structure": "a calculated one from the Alexandria database"}, "values": {"unscreened_plasma_energy_of_free_electrons_eV": 4.5, "least_unscreened_plasma_energy_over_polarisations_eV": 4.2, "polarisation_of_plasmon_and_onset": "none, as they are those of the mean ε", "lowest_plasmon_eV": 14.15, "interband_onset_eV": null, "reflectance_percent": {"450 nm": 64, "550 nm": 71, "633 nm": 76, "650 nm": 77}, "permittivity_at_633_nm": {"ε1": -22, "ε2": 23}, "interband_ε2": {"0.5 eV": 53, "0.75 eV": 61, "1 eV": 57, "1.25 eV": 74, "1.5 eV": 58, "2 eV": 21, "3 eV": 10, "5 eV": 6.9}, "plasmonic_quality_−ε1/ε2_at_633_nm": 0.98, "colour_CIELAB": {"L*": 88, "a*": 1, "b*": 6, "C*": 6}, "sunlight_absorbed_by_an_opaque_piece_percent": 29, "daylight_through_a_10_nm_film_percent": 20, "width_of_hyperbolic_range_eV": 0.0, "absorption_of_a_small_sphere_in_water_um2_per_um3": {"400 to 700 nm": 15, "700 to 1350 nm": 2.2}, "mean_interband_ε2_from_800_to_2500_nm": 62}, "ground_state": {"method": "r²SCAN", "program": "dft", "energy_above_hull_meV_per_atom": 76, "magnetic_order": "none"}, "notes_on_the_results": {"notes": ["The free electrons' plasma energy is 4.50 eV (4.6 across c and 4.2 along c). The mean ε₁ first rises through zero at 0.59 eV, but with an ε₂ of 60 that is too damped to count as a plasmon. The lowest zero that is sharp, or has little loss, is the plasmon at 14.15 eV.", "Up to 8 eV, the mean ε₂ of the transitions between bands has a local peak of 75 at 1.2 eV. It is already over 1 at 0.3 eV, the lowest energy that is looked at, so no onset is given. A clear window, in which it stays under 1 just above the plasmon, is looked for only where the plasmon lies under 5 eV.", "At 633 nm, depending on the polarisation, it reflects 76% across c and 78% along c, a contrast of 2 points.", "The absorption of a small sphere of it in water has no strong, clear peak between 0.5 and 5 eV, but rises to 75 μm² per μm³ by 5 eV. The sphere's plasmon needs ε₁ near −3.5 and a small ε₂.", "From 1.16 eV to 1.37 eV, ε₁ is negative for one polarisation and positive for another, and that is the widest of several such stretches. But to count as hyperbolic it has to be larger in size than ε₂ in both, and no such range is 0.05 eV wide. Within that stretch it comes nearest at 1.28 eV, where ε is −14 + 65i across c and 19 + 94i along c."]}, "run_times": {"this_property": ["r²SCAN single point with independent-particle optics (10 atoms, 500 k-points, 129 bands, k·p interpolation between the k-points): 90 s on 4 vCPUs (Intel Xeon)."]}}